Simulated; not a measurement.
{"formula": "ZnAlON", "space_group": "Pmc2_1", "property": "point defect", "of": {"defect": "Li on Zn's site"}, "method": {"name": "HSE06 supercell at one k-point, with the atoms held where r²SCAN left them after a search in PBEsol, and corrected for its size", "program": "VASP 6.6.1, with our DFT code for the band gap and the permittivities, and pydefect 0.10.1 for the correction", "known_error": "Only two deep acceptors' levels were checked, which were 0.06 and 0.13 eV deeper than measured; it binds localised holes less deeply than our study in r²SCAN, by up to 2 eV in the widest gaps."}, "notes": ["Charges from +1 to −1 were calculated, in a supercell of 64 atoms whose images lie 9.8 Å apart. There, at one mean-value k-point, away from Γ, VASP relaxed nine defect structures with PBEsol, and then, with r²SCAN, the best at each charge that the defect held. A relaxation stops, often at its first step in the second functional, once it is predicted to gain under 4 meV more in the first or 8 meV in the second, and that gain is counted. One that runs out of steps may have up to 50 meV left. The size correction (after Kumagai and Oba) uses a static permittivity of 8.4 to 10.0 by axis.", "Only the nearest neighbours are listed, so longer bonds may be left out.", "The remaining notes are on the crystal's structure and ground state.", "The gap of an oxide of Zn, Cd, In or tetravalent Sn in r²SCAN is often half the real one."], "caution": "Some of these results are doubtful; see the notes after them.", "structure": {"cell": {"a": 3.146, "b": 5.514, "c": 5.084}, "sites": [["Zn", "2a", 0, 0.1504, 0], ["Al", "2b", 0.5, 0.3352, 0.4872], ["O", "2b", 0.5, 0.3609, 0.8456], ["N", "2a", 0, 0.1899, 0.3849]], "relaxed_in": "r²SCAN", "starting_structure": "a calculated one from the Open Quantum Materials Database"}, "values": {"host_band_gap_eV": 3.44, "stable_charges": [0, -1], "further_charges_may_be_stable": true, "transition_levels": [{"charges": "0/-1", "above_valence_band_eV": 0.97, "below_conduction_band_eV": 2.47}]}, "ground_state": {"method": "r²SCAN", "program": "our DFT code", "energy_above_hull_meV_per_atom": 0, "magnetic_order": "none"}, "notes_on_the_results": {"notes": ["VASP then ran HSE06 on three of the defect's structures and on the perfect cell, with the atoms held. Those are the states that were stable in r²SCAN or might become so, and the hybrid hasn't tested any other charge. The valence-band top is the perfect cell's highest level, moved by r²SCAN's step from its k-point to the true top, and the gap of 3.4 eV is HSE06's by our DFT code.", "As the Fermi level rises through the gap, the defect's charge goes from 0 to −1. (0/−1) lies 0.97 eV above the valence-band top and 2.47 eV below the conduction-band bottom. No positive state was found to be stable in the gap (but no starting structure put a second hole into the first one's distortion).", "Counting from the valence-band top, the study from r²SCAN's energies, in the same gap, has (0/−1) at 1.28 eV. That study's energy at a charge of 0 isn't plain r²SCAN's, whose self-interaction tends to spread a carrier. The trapped hole's energy is taken from its orbital, as calculated in the same structure without that carrier.", "At a charge of −1, it has 2 N at 2.02 Å and 2 O at 2.08 Å, where Zn had 2 N at 1.97 Å and 2 O at 2.11 Å. At a charge of 0, with one unpaired electron and 75% of the atoms' spin on one N, it has 2 O at 1.99 Å and 2 N at 1.99 to 2.38 Å, where Zn had 2 N at 1.97 Å and 2 O at 2.11 Å, and lies 0.3 Å off the site.", "With self-interaction taken out, the study in r²SCAN traps a hole 1.28 eV from the valence-band top, at a charge of 0. Methods can differ by half an eV or more on such a carrier, even on one structure.", "HSE06 often makes so wide a gap too narrow, by a few tenths of an eV or, in the widest, by over 2 eV, so levels may lie further from one edge or both than is given, and one just inside the true gap may be missed."]}, "run_times": {"this_property": ["Our DFT code, r²SCAN single point (8 atoms, 108 k-points): 6 s on 4 vCPUs (AMD EPYC).", "Our DFT code, HSE06 single point with band energies (8 atoms, 108 k-points, bands at 4 k-points): 34 s on 16 vCPUs (AMD EPYC).", "Our DFT code, r²SCAN single point with band energies (8 atoms, 250 k-points, bands at 4 k-points): 9 s on 4 vCPUs (AMD EPYC).", "Our DFT code, r²SCAN DFPT Γ-point phonons, permittivity and Born charges with their ground state (8 atoms, 168 k-points, further k-points of its own for the field's response): 18 s on 16 vCPUs (AMD EPYC).", "pydefect, finite-size charge corrections, 15 runs: 2 to 3 s each on 4 vCPUs (AMD EPYC), summing to 38 s.", "Its runs, timed or not, include those on the perfect crystal, and the semilocal search for the defect's structures."]}}